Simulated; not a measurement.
{"formula": "RbErZnTe3", "space_group": "Cmcm", "property": "band gap under pressure", "method": {"name": "r²SCAN+rVV10, from cells of slightly less and more volume with the shape and atoms relaxed, at 0 K", "program": "our DFT code", "known_error": "In our tests of r²SCAN on nine mostly stiff crystals without moments, the gap's dE/d ln V was on average 1.0 eV from the measured one and its dE/dP 7 meV per GPa, though a soft crystal's error per GPa can be many times that; none of those tests used our PAW files with 4f in the core."}, "notes": ["With 4f held in the core, the band edges are those of the other electrons, and the real crystal may have a 4f level between them.", "The slopes leave out spin–orbit coupling, which can change them.", "The remaining notes are on the crystal's structure and ground state.", "Er is calculated as trivalent, with its 4f electrons held in the core, so their moment and levels are left out. Its PAW file is pslibrary's, regenerated with an added f projector that was set by agreement with VASP.", "The gap in r²SCAN+rVV10 is typically 20 to 30% too narrow, by our tests.", "With spin–orbit coupling a gap in r²SCAN+rVV10 is usually too narrow, so it needn't be nearer the real one than the gap without.", "The ground state's values with spin–orbit coupling are our DFT code's without it, plus the changes that VASP finds in r²SCAN, since our DFT code can't add it with our PAW files that hold 4f electrons in the core."], "caution": "Some of these results are doubtful; see the notes after them.", "values": {"gap_slope_with_pressure_meV_per_GPa": -48.3, "gap_slope_with_log_volume_eV": 1.08, "least_direct_gap_slope_with_log_volume_eV": 0.93, "hydrostatic_bulk_modulus_GPa": 22.3}, "structure": {"cell": {"a": 4.347, "b": 15.965, "c": 11.511}, "sites": [["Rb", "4c", 0, 0.2521, 0.25], ["Er", "4a", 0, 0, 0], ["Zn", "4c", 0, 0.5389, 0.25], ["Te", "4c", 0, 0.9358, 0.25], ["Te", "8f", 0, 0.3725, 0.5575]], "relaxed_in": "r²SCAN+rVV10", "starting_structure": "a calculated one from the Open Quantum Materials Database"}, "ground_state": {"method": "r²SCAN+rVV10", "program": "our DFT code", "energy_above_hull_meV_per_atom": 0, "band_gap_eV": 1.7, "band_gap_with_spin_orbit_eV": 1.47, "magnetic_order_without_4f_moments": "none"}, "notes_on_the_results": {"notes": ["With 2% less and more volume (steps of 0.02 in ln V), and the shape and atoms relaxed, the pressure changes by +0.47 and −0.42 GPa, which is a bulk modulus of 22.3 GPa. Each 1% of volume changes a by 0.19%, b by 0.61% and c by 0.20%.", "The r²SCAN+rVV10 gap changes by −25 meV when squeezed and by +18 meV when stretched, so dE/d ln V is 1.08 eV and dE/dP is −48.3 meV per GPa.", "The least direct gap changes by −19 meV when squeezed and by +18 meV when stretched, so its dE/d ln V is 0.93 eV and its dE/dP is −41.7 meV per GPa.", "A slope of under 1 eV in the volume is within the method's error, so even its sign is unsure.", "The remaining notes are on the crystal's structure and ground state.", "The ground state's band edges weren't searched for again with spin–orbit coupling, so its gap with that may be too wide."]}, "run_times": {"this_property": ["Our DFT code, r²SCAN+rVV10 relaxation in a fixed cell, 6 runs (12 atoms, 120 k-points): from 12 s (1 step) to 23 s (4 steps) on 16 vCPUs (AMD EPYC), summing to 1.8 min.", "Our DFT code, r²SCAN+rVV10 single point with band energies, 3 runs (12 atoms, 24 k-points, bands at 54 k-points): 9 to 11 s each on 16 vCPUs (AMD EPYC), summing to 31 s.", "Together these used 37 vCPU-minutes."]}}